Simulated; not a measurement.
{"series": "Ions by the loss of OEt from M(OEt)3, in the gas", "what_changes": "the central atom, M", "about": "These values are gathered from the members' own records, and the series may have further members that aren't given here. A pair of members is compared in the methods that have both. The methods disagree on it if two put it in opposite orders, each by more than any stated margin, and it's otherwise too close to tell if one is within that margin. Signs are counted likewise. A percentage is null where the mean size is within the margin. Agreement between methods doesn't show that they're right.", "quantities": [{"quantity": "the threshold at 0 K of dissociative attachment, with the electron on what is lost, in eV", "methods_and_checks": ["A threshold is the least energy that an electron has to bring for the parts at rest, with no barrier or resonance calculated, and a negative one means that the step gives out energy. Single points in PySCF, in a triple-zeta basis with diffuse functions (quadruple zeta for CCSD(T)), on ωB97X-D3(BJ) structures, with a shared spin–orbit shift and, unless the value is vertical, zero-point energy. A member may never have been made. Each ion has the lowest form that any start reached. Other isomers weren't searched for, and may lie lower. Thresholds of attachment aren't checked against measurements."], "members": [{"member": "e⁻ + Sc(OEt)3 → Sc(OEt)2 + OEt⁻", "ωB97M-V": 3.27, "PBE0-D3(BJ)": 3.17, "r²SCAN-D4": 3.15, "B2GP-PLYP-D3(BJ)": 3.32}, {"member": "e⁻ + Y(OEt)3 → Y(OEt)2 + OEt⁻", "ωB97M-V": 3.18, "PBE0-D3(BJ)": 2.98, "r²SCAN-D4": 2.95, "B2GP-PLYP-D3(BJ)": 3.11}, {"member": "e⁻ + La(OEt)3 → La(OEt)2 + OEt⁻", "ωB97M-V": 3.08, "PBE0-D3(BJ)": 2.9, "r²SCAN-D4": 2.84, "B2GP-PLYP-D3(BJ)": 2.99}, {"member": "e⁻ + Ti(OEt)3 → Ti(OEt)2 + OEt⁻", "ωB97M-V": 2.99, "PBE0-D3(BJ)": 2.98, "r²SCAN-D4": 3.05, "B2GP-PLYP-D3(BJ)": 3.04}, {"member": "e⁻ + Zr(OEt)3 → Zr(OEt)2 + OEt⁻", "note": "The methods disagree on the spin of Zr(OEt)2: the triplet is lower in r²SCAN-D4, by up to 0.03 eV. The relaxed Zr(OEt)2 is taken as the singlet in every method. In ωB97M-V, Zr(OEt)2 is a mixture of spins (⟨S²⟩ is 0.48, against 0.00 for a pure singlet), and no energy is corrected for that.", "ωB97M-V": 3.53, "PBE0-D3(BJ)": 3.56, "r²SCAN-D4": 3.53, "B2GP-PLYP-D3(BJ)": 3.68}, {"member": "e⁻ + Hf(OEt)3 → Hf(OEt)2 + OEt⁻", "ωB97M-V": 3.17, "PBE0-D3(BJ)": 3.36, "r²SCAN-D4": 3.64, "B2GP-PLYP-D3(BJ)": 3.29}, {"member": "e⁻ + Nb(OEt)3 → Nb(OEt)2 + OEt⁻", "ωB97M-V": 2.65, "PBE0-D3(BJ)": 2.34, "r²SCAN-D4": 2.3, "B2GP-PLYP-D3(BJ)": 2.66}, {"member": "e⁻ + Ta(OEt)3 → Ta(OEt)2 + OEt⁻", "note": "The methods disagree on the spin of Ta(OEt)2: the quartet is lower in PBE0-D3(BJ), by up to 0.06 eV. The relaxed Ta(OEt)2 is taken as the doublet in every method.", "ωB97M-V": 3.17, "PBE0-D3(BJ)": 3.26, "r²SCAN-D4": 3.12, "B2GP-PLYP-D3(BJ)": 3.3}, {"member": "e⁻ + B(OEt)3 → B(OEt)2 + OEt⁻", "ωB97M-V": 4.26, "PBE0-D3(BJ)": 4.03, "r²SCAN-D4": 3.89, "B2GP-PLYP-D3(BJ)": 4.14, "CCSD(T)": 4.19}, {"member": "e⁻ + Al(OEt)3 → Al(OEt)2 + OEt⁻", "ωB97M-V": 3.39, "PBE0-D3(BJ)": 3.13, "r²SCAN-D4": 3.08, "B2GP-PLYP-D3(BJ)": 3.3, "CCSD(T)": 3.32}, {"member": "e⁻ + Ga(OEt)3 → Ga(OEt)2 + OEt⁻", "ωB97M-V": 2.15, "PBE0-D3(BJ)": 2.03, "r²SCAN-D4": 1.95, "B2GP-PLYP-D3(BJ)": 2.22}, {"member": "e⁻ + In(OEt)3 → In(OEt)2 + OEt⁻", "ωB97M-V": 1.37, "PBE0-D3(BJ)": 1.21, "r²SCAN-D4": 1.12, "B2GP-PLYP-D3(BJ)": 1.35}, {"member": "e⁻ + Si(OEt)3 → Si(OEt)2 + OEt⁻", "ωB97M-V": 1.05, "PBE0-D3(BJ)": 1.3, "r²SCAN-D4": 1.38, "B2GP-PLYP-D3(BJ)": 1.25}, {"member": "e⁻ + Ge(OEt)3 → Ge(OEt)2 + OEt⁻", "ωB97M-V": -0.17, "PBE0-D3(BJ)": -0.05, "r²SCAN-D4": -0.01, "B2GP-PLYP-D3(BJ)": -0.08}, {"member": "e⁻ + P(OEt)3 → P(OEt)2 + OEt⁻", "ωB97M-V": 2.39, "PBE0-D3(BJ)": 2.23, "r²SCAN-D4": 2.14, "B2GP-PLYP-D3(BJ)": 2.29, "CCSD(T)": 2.37}, {"member": "e⁻ + As(OEt)3 → As(OEt)2 + OEt⁻", "ωB97M-V": 1.71, "PBE0-D3(BJ)": 1.64, "r²SCAN-D4": 1.59, "B2GP-PLYP-D3(BJ)": 1.72, "CCSD(T)": 1.78}, {"member": "e⁻ + Sb(OEt)3 → Sb(OEt)2 + OEt⁻", "ωB97M-V": 1.65, "PBE0-D3(BJ)": 1.58, "r²SCAN-D4": 1.54, "B2GP-PLYP-D3(BJ)": 1.68, "CCSD(T)": 1.74}], "agreement": {"margin": 0.05, "all methods": {"on_each_member's_sign": {"agree": 16, "disagree": 0, "too_close_to_tell": 1}, "on_each_pair's_order": {"agree": 122, "disagree": 9, "too_close_to_tell": 5}}, "PBE0-D3(BJ) against ωB97M-V": {"on_each_member's_sign": {"agree": 16, "disagree": 0, "too_close_to_tell": 1}, "on_each_pair's_order": {"agree": 125, "disagree": 6, "too_close_to_tell": 5}, "mean_difference": -0.07, "mean_absolute_difference_as_percent_of_the_mean_size": 5.9, "mean_absolute_difference_in_changes_between_members_as_percent_of_their_mean_size": 15.1}, "r²SCAN-D4 against ωB97M-V": {"on_each_member's_sign": {"agree": 16, "disagree": 0, "too_close_to_tell": 1}, "on_each_pair's_order": {"agree": 122, "disagree": 7, "too_close_to_tell": 7}, "mean_difference": -0.0929, "mean_absolute_difference_as_percent_of_the_mean_size": 8.4, "mean_absolute_difference_in_changes_between_members_as_percent_of_their_mean_size": 21.1}, "B2GP-PLYP-D3(BJ) against ωB97M-V": {"on_each_member's_sign": {"agree": 17, "disagree": 0}, "on_each_pair's_order": {"agree": 126, "disagree": 0, "too_close_to_tell": 10}, "mean_difference": 0.0247, "mean_absolute_difference_as_percent_of_the_mean_size": 3.2, "mean_absolute_difference_in_changes_between_members_as_percent_of_their_mean_size": 9.2}, "CCSD(T) against ωB97M-V": {"on_each_member's_sign": {"agree": 5, "disagree": 0}, "on_each_pair's_order": {"agree": 9, "disagree": 0, "too_close_to_tell": 1}, "mean_difference": 0.0, "mean_absolute_difference_as_percent_of_the_mean_size": 2.4, "mean_absolute_difference_in_changes_between_members_as_percent_of_their_mean_size": 6.7}}}, {"quantity": "the threshold at 0 K of dissociative ionisation, in eV", "methods_and_checks": ["A threshold is the least energy that an electron has to bring for the parts at rest, with no barrier or resonance calculated, and a negative one means that the step gives out energy. Single points in PySCF, in a triple-zeta basis with diffuse functions (quadruple zeta for CCSD(T)), on ωB97X-D3(BJ) structures, with a shared spin–orbit shift and, unless the value is vertical, zero-point energy. A member may never have been made. Each ion has the lowest form that any start reached. Other isomers weren't searched for, and may lie lower. The check that follows covers only the members that are marked as within it. On 16 measured thresholds of dissociative ionisation (of halomethanes, three hydrides and three carbonyls), ωB97M-V is off by a mean of 0.25 eV (2.1%), which passes the limit of 3% that was set beforehand, as do its trends."], "members": [{"member": "e⁻ + Sc(OEt)3 → Sc(OEt)2⁺ + OEt + 2 e⁻", "note": "OEt keeps 1 imaginary mode, of up to 64i cm⁻¹, which pushing the atoms that way didn't remove.", "ωB97M-V": 10.4, "PBE0-D3(BJ)": 10.23, "r²SCAN-D4": 10.15, "B2GP-PLYP-D3(BJ)": 10.53}, {"member": "e⁻ + Y(OEt)3 → Y(OEt)2⁺ + OEt + 2 e⁻", "note": "OEt keeps 1 imaginary mode, of up to 64i cm⁻¹, which pushing the atoms that way didn't remove.", "ωB97M-V": 10.06, "PBE0-D3(BJ)": 9.84, "r²SCAN-D4": 9.8, "B2GP-PLYP-D3(BJ)": 10.11}, {"member": "e⁻ + La(OEt)3 → La(OEt)2⁺ + OEt + 2 e⁻", "note": "OEt keeps 1 imaginary mode, of up to 64i cm⁻¹, which pushing the atoms that way didn't remove.", "ωB97M-V": 9.3, "PBE0-D3(BJ)": 9.12, "r²SCAN-D4": 9.07, "B2GP-PLYP-D3(BJ)": 9.35}, {"member": "e⁻ + Ti(OEt)3 → Ti(OEt)2⁺ + OEt + 2 e⁻", "note": "OEt keeps 1 imaginary mode, of up to 64i cm⁻¹, which pushing the atoms that way didn't remove.", "ωB97M-V": 10.76, "PBE0-D3(BJ)": 10.67, "r²SCAN-D4": 10.7, "B2GP-PLYP-D3(BJ)": 10.86}, {"member": "e⁻ + Zr(OEt)3 → Zr(OEt)2⁺ + OEt + 2 e⁻", "note": "OEt keeps 1 imaginary mode, of up to 64i cm⁻¹, which pushing the atoms that way didn't remove.", "ωB97M-V": 10.75, "PBE0-D3(BJ)": 10.58, "r²SCAN-D4": 10.56, "B2GP-PLYP-D3(BJ)": 10.83}, {"member": "e⁻ + Hf(OEt)3 → Hf(OEt)2⁺ + OEt + 2 e⁻", "note": "OEt keeps 1 imaginary mode, of up to 64i cm⁻¹, which pushing the atoms that way didn't remove.", "ωB97M-V": 10.93, "PBE0-D3(BJ)": 10.73, "r²SCAN-D4": 10.81, "B2GP-PLYP-D3(BJ)": 10.93}, {"member": "e⁻ + Nb(OEt)3 → Nb(OEt)2⁺ + OEt + 2 e⁻", "note": "OEt keeps 1 imaginary mode, of up to 64i cm⁻¹, which pushing the atoms that way didn't remove.", "ωB97M-V": 10.65, "PBE0-D3(BJ)": 10.31, "r²SCAN-D4": 10.25, "B2GP-PLYP-D3(BJ)": 10.7}, {"member": "e⁻ + Ta(OEt)3 → Ta(OEt)2⁺ + OEt + 2 e⁻", "note": "The triplet of Ta(OEt)2⁺ lies too close to its singlet to be sure of its spin. In ωB97M-V, Ta(OEt)2⁺ is a mixture of spins (⟨S²⟩ is 0.63, against 0.00 for a pure singlet), and no energy is corrected for that. Its own record has more doubts.", "ωB97M-V": 11.24, "PBE0-D3(BJ)": 11.02, "r²SCAN-D4": 10.95, "B2GP-PLYP-D3(BJ)": 11.36}, {"member": "e⁻ + B(OEt)3 → B(OEt)2⁺ + OEt + 2 e⁻", "note": "OEt keeps 1 imaginary mode, of up to 64i cm⁻¹, which pushing the atoms that way didn't remove.", "ωB97M-V": 11.36, "PBE0-D3(BJ)": 11.26, "r²SCAN-D4": 11.22, "B2GP-PLYP-D3(BJ)": 11.37, "CCSD(T)": 11.58}, {"member": "e⁻ + Al(OEt)3 → Al(OEt)2⁺ (rearranged) + OEt + 2 e⁻", "note": "Al(OEt)2⁺ has 1 new Al–C contact at a bonding distance (2.26 Å). So this value isn't comparable with an intact ion's. OEt keeps 1 imaginary mode, of up to 64i cm⁻¹, which pushing the atoms that way didn't remove.", "ωB97M-V": 11.44, "PBE0-D3(BJ)": 11.27, "r²SCAN-D4": 11.28, "B2GP-PLYP-D3(BJ)": 11.56, "CCSD(T)": 11.64}, {"member": "e⁻ + Ga(OEt)3 → Ga(OEt)2⁺ + OEt + 2 e⁻", "note": "OEt keeps 1 imaginary mode, of up to 64i cm⁻¹, which pushing the atoms that way didn't remove.", "ωB97M-V": 10.66, "PBE0-D3(BJ)": 10.48, "r²SCAN-D4": 10.46, "B2GP-PLYP-D3(BJ)": 10.8}, {"member": "e⁻ + Si(OEt)3 → Si(OEt)2⁺ + OEt + 2 e⁻", "note": "OEt keeps 1 imaginary mode, of up to 64i cm⁻¹, which pushing the atoms that way didn't remove.", "ωB97M-V": 10.97, "PBE0-D3(BJ)": 10.91, "r²SCAN-D4": 10.88, "B2GP-PLYP-D3(BJ)": 11.07}, {"member": "e⁻ + Ge(OEt)3 → Ge(OEt)2⁺ (rearranged) + OEt + 2 e⁻", "note": "Ge(OEt)2⁺ has 1 stretched or broken C–H bond (2.18 Å) and 1 new O–H contact at a bonding distance (0.98 Å). So this value isn't comparable with an intact ion's. OEt keeps 1 imaginary mode, of up to 64i cm⁻¹, which pushing the atoms that way didn't remove.", "ωB97M-V": 9.93, "PBE0-D3(BJ)": 9.84, "r²SCAN-D4": 9.92, "B2GP-PLYP-D3(BJ)": 10.12}, {"member": "e⁻ + P(OEt)3 → P(OEt)2⁺ + OEt + 2 e⁻", "note": "OEt keeps 1 imaginary mode, of up to 64i cm⁻¹, which pushing the atoms that way didn't remove.", "ωB97M-V": 10.07, "PBE0-D3(BJ)": 10.02, "r²SCAN-D4": 9.94, "B2GP-PLYP-D3(BJ)": 10.08, "CCSD(T)": 10.24}, {"member": "e⁻ + As(OEt)3 → As(OEt)2⁺ + OEt + 2 e⁻", "note": "OEt keeps 1 imaginary mode, of up to 64i cm⁻¹, which pushing the atoms that way didn't remove.", "ωB97M-V": 9.99, "PBE0-D3(BJ)": 9.88, "r²SCAN-D4": 9.8, "B2GP-PLYP-D3(BJ)": 9.99, "CCSD(T)": 10.16}, {"member": "e⁻ + Sb(OEt)3 → Sb(OEt)2⁺ + OEt + 2 e⁻", "note": "OEt keeps 1 imaginary mode, of up to 64i cm⁻¹, which pushing the atoms that way didn't remove.", "ωB97M-V": 10.03, "PBE0-D3(BJ)": 9.84, "r²SCAN-D4": 9.79, "B2GP-PLYP-D3(BJ)": 10.0, "CCSD(T)": 10.17}], "agreement": {"margin": 0.05, "all methods": {"on_each_member's_sign": {"agree": 16, "disagree": 0}, "on_each_pair's_order": {"agree": 105, "disagree": 3, "too_close_to_tell": 12}}, "PBE0-D3(BJ) against ωB97M-V": {"on_each_member's_sign": {"agree": 16, "disagree": 0}, "on_each_pair's_order": {"agree": 108, "disagree": 0, "too_close_to_tell": 12}, "mean_difference": -0.159, "mean_absolute_difference_as_percent_of_the_mean_size": 1.5, "mean_absolute_difference_in_changes_between_members_as_percent_of_their_mean_size": 11.8}, "r²SCAN-D4 against ωB97M-V": {"on_each_member's_sign": {"agree": 16, "disagree": 0}, "on_each_pair's_order": {"agree": 108, "disagree": 3, "too_close_to_tell": 9}, "mean_difference": -0.185, "mean_absolute_difference_as_percent_of_the_mean_size": 1.8, "mean_absolute_difference_in_changes_between_members_as_percent_of_their_mean_size": 15.8}, "B2GP-PLYP-D3(BJ) against ωB97M-V": {"on_each_member's_sign": {"agree": 16, "disagree": 0}, "on_each_pair's_order": {"agree": 107, "disagree": 2, "too_close_to_tell": 11}, "mean_difference": 0.07, "mean_absolute_difference_as_percent_of_the_mean_size": 0.7, "mean_absolute_difference_in_changes_between_members_as_percent_of_their_mean_size": 10.5}, "CCSD(T) against ωB97M-V": {"on_each_member's_sign": {"agree": 5, "disagree": 0}, "on_each_pair's_order": {"agree": 8, "disagree": 0, "too_close_to_tell": 2}, "mean_difference": 0.18, "mean_absolute_difference_as_percent_of_the_mean_size": 1.7, "mean_absolute_difference_in_changes_between_members_as_percent_of_their_mean_size": 4.5}}}, {"quantity": "the threshold at 0 K of dissociative attachment, with the electron on what remains, in eV", "methods_and_checks": ["A threshold is the least energy that an electron has to bring for the parts at rest, with no barrier or resonance calculated, and a negative one means that the step gives out energy. Single points in PySCF, in a triple-zeta basis with diffuse functions (quadruple zeta for CCSD(T)), on ωB97X-D3(BJ) structures, with a shared spin–orbit shift and, unless the value is vertical, zero-point energy. A member may never have been made. Each ion has the lowest form that any start reached. Other isomers weren't searched for, and may lie lower. Thresholds of attachment aren't checked against measurements."], "members": [{"member": "e⁻ + Sc(OEt)3 → Sc(OEt)2⁻ + OEt", "note": "OEt keeps 1 imaginary mode, of up to 64i cm⁻¹, which pushing the atoms that way didn't remove.", "ωB97M-V": 4.15, "PBE0-D3(BJ)": 4.07, "r²SCAN-D4": 4.15, "B2GP-PLYP-D3(BJ)": 4.3}, {"member": "e⁻ + Y(OEt)3 → Y(OEt)2⁻ + OEt", "note": "OEt keeps 1 imaginary mode, of up to 64i cm⁻¹, which pushing the atoms that way didn't remove.", "ωB97M-V": 3.92, "PBE0-D3(BJ)": 3.75, "r²SCAN-D4": 3.82, "B2GP-PLYP-D3(BJ)": 3.96}, {"member": "e⁻ + La(OEt)3 → La(OEt)2⁻ + OEt", "note": "OEt keeps 1 imaginary mode, of up to 64i cm⁻¹, which pushing the atoms that way didn't remove.", "ωB97M-V": 4.0, "PBE0-D3(BJ)": 3.81, "r²SCAN-D4": 3.88, "B2GP-PLYP-D3(BJ)": 3.98}, {"member": "e⁻ + Ti(OEt)3 → Ti(OEt)2⁻ + OEt", "note": "In the reference determinant of B2GP-PLYP-D3(BJ), Ti(OEt)2⁻ is a mixture of spins (⟨S²⟩ is 1.05, against 0.75 for a pure doublet), which makes B2GP-PLYP-D3(BJ) less sure. OEt keeps 1 imaginary mode, of up to 64i cm⁻¹, which pushing the atoms that way didn't remove.", "ωB97M-V": 3.93, "PBE0-D3(BJ)": 4.04, "r²SCAN-D4": 4.19, "B2GP-PLYP-D3(BJ)": 4.24}, {"member": "e⁻ + Zr(OEt)3 → Zr(OEt)2⁻ + OEt", "note": "OEt keeps 1 imaginary mode, of up to 64i cm⁻¹, which pushing the atoms that way didn't remove.", "ωB97M-V": 4.45, "PBE0-D3(BJ)": 4.47, "r²SCAN-D4": 4.49, "B2GP-PLYP-D3(BJ)": 4.64}, {"member": "e⁻ + Hf(OEt)3 → Hf(OEt)2⁻ + OEt", "note": "OEt keeps 1 imaginary mode, of up to 64i cm⁻¹, which pushing the atoms that way didn't remove.", "ωB97M-V": 4.62, "PBE0-D3(BJ)": 4.6, "r²SCAN-D4": 4.7, "B2GP-PLYP-D3(BJ)": 4.81}, {"member": "e⁻ + Nb(OEt)3 → Nb(OEt)2⁻ + OEt", "note": "In the reference determinant of B2GP-PLYP-D3(BJ), Nb(OEt)2⁻ is a mixture of spins (⟨S²⟩ is 2.29, against 2.00 for a pure triplet), which makes B2GP-PLYP-D3(BJ) less sure. OEt keeps 1 imaginary mode, of up to 64i cm⁻¹, which pushing the atoms that way didn't remove.", "ωB97M-V": 3.61, "PBE0-D3(BJ)": 3.49, "r²SCAN-D4": 3.55, "B2GP-PLYP-D3(BJ)": 3.87}, {"member": "e⁻ + Ta(OEt)3 → Ta(OEt)2⁻ + OEt", "note": "The methods disagree on the spin of Ta(OEt)2⁻: the singlet is lower in r²SCAN-D4, by up to 0.07 eV. The relaxed Ta(OEt)2⁻ is taken as the triplet in every method. In the reference determinant of B2GP-PLYP-D3(BJ), Ta(OEt)2⁻ is a mixture of spins (⟨S²⟩ is 2.17, against 2.00 for a pure triplet), which makes B2GP-PLYP-D3(BJ) less sure. Its own record has more doubts.", "ωB97M-V": 4.42, "PBE0-D3(BJ)": 4.31, "r²SCAN-D4": 4.42, "B2GP-PLYP-D3(BJ)": 4.7}, {"member": "e⁻ + B(OEt)3 → B(OEt)2⁻ + OEt", "note": "OEt keeps 1 imaginary mode, of up to 64i cm⁻¹, which pushing the atoms that way didn't remove.", "ωB97M-V": 5.23, "PBE0-D3(BJ)": 5.15, "r²SCAN-D4": 5.09, "B2GP-PLYP-D3(BJ)": 5.37, "CCSD(T)": 5.3}, {"member": "e⁻ + Al(OEt)3 → Al(OEt)2⁻ + OEt", "note": "OEt keeps 1 imaginary mode, of up to 64i cm⁻¹, which pushing the atoms that way didn't remove.", "ωB97M-V": 3.3, "PBE0-D3(BJ)": 3.15, "r²SCAN-D4": 3.21, "B2GP-PLYP-D3(BJ)": 3.49, "CCSD(T)": 3.4}, {"member": "e⁻ + Ga(OEt)3 → Ga(OEt)2⁻ + OEt", "note": "OEt keeps 1 imaginary mode, of up to 64i cm⁻¹, which pushing the atoms that way didn't remove.", "ωB97M-V": 1.38, "PBE0-D3(BJ)": 1.34, "r²SCAN-D4": 1.31, "B2GP-PLYP-D3(BJ)": 1.63}, {"member": "e⁻ + Si(OEt)3 → Si(OEt)2⁻ + OEt", "note": "OEt keeps 1 imaginary mode, of up to 64i cm⁻¹, which pushing the atoms that way didn't remove.", "ωB97M-V": 2.91, "PBE0-D3(BJ)": 2.84, "r²SCAN-D4": 2.89, "B2GP-PLYP-D3(BJ)": 3.13}, {"member": "e⁻ + Ge(OEt)3 → Ge(OEt)2⁻ + OEt", "note": "OEt keeps 1 imaginary mode, of up to 64i cm⁻¹, which pushing the atoms that way didn't remove.", "ωB97M-V": 1.14, "PBE0-D3(BJ)": 1.08, "r²SCAN-D4": 1.11, "B2GP-PLYP-D3(BJ)": 1.33}, {"member": "e⁻ + P(OEt)3 → P(OEt)2⁻ + OEt", "note": "OEt keeps 1 imaginary mode, of up to 64i cm⁻¹, which pushing the atoms that way didn't remove.", "ωB97M-V": 3.33, "PBE0-D3(BJ)": 3.21, "r²SCAN-D4": 3.16, "B2GP-PLYP-D3(BJ)": 3.41, "CCSD(T)": 3.41}, {"member": "e⁻ + As(OEt)3 → As(OEt)2⁻ + OEt", "note": "OEt keeps 1 imaginary mode, of up to 64i cm⁻¹, which pushing the atoms that way didn't remove.", "ωB97M-V": 2.27, "PBE0-D3(BJ)": 2.19, "r²SCAN-D4": 2.18, "B2GP-PLYP-D3(BJ)": 2.42, "CCSD(T)": 2.42}, {"member": "e⁻ + Sb(OEt)3 → Sb(OEt)2⁻ + OEt", "note": "OEt keeps 1 imaginary mode, of up to 64i cm⁻¹, which pushing the atoms that way didn't remove.", "ωB97M-V": 1.94, "PBE0-D3(BJ)": 1.86, "r²SCAN-D4": 1.89, "B2GP-PLYP-D3(BJ)": 2.11, "CCSD(T)": 2.11}], "agreement": {"margin": 0.05, "all methods": {"on_each_member's_sign": {"agree": 16, "disagree": 0}, "on_each_pair's_order": {"agree": 114, "disagree": 3, "too_close_to_tell": 3}}, "PBE0-D3(BJ) against ωB97M-V": {"on_each_member's_sign": {"agree": 16, "disagree": 0}, "on_each_pair's_order": {"agree": 115, "disagree": 1, "too_close_to_tell": 4}, "mean_difference": -0.0775, "mean_absolute_difference_as_percent_of_the_mean_size": 2.7, "mean_absolute_difference_in_changes_between_members_as_percent_of_their_mean_size": 5.9}, "r²SCAN-D4 against ωB97M-V": {"on_each_member's_sign": {"agree": 16, "disagree": 0}, "on_each_pair's_order": {"agree": 115, "disagree": 1, "too_close_to_tell": 4}, "mean_difference": -0.035, "mean_absolute_difference_as_percent_of_the_mean_size": 2.4, "mean_absolute_difference_in_changes_between_members_as_percent_of_their_mean_size": 7.9}, "B2GP-PLYP-D3(BJ) against ωB97M-V": {"on_each_member's_sign": {"agree": 16, "disagree": 0}, "on_each_pair's_order": {"agree": 115, "disagree": 1, "too_close_to_tell": 4}, "mean_difference": 0.174, "mean_absolute_difference_as_percent_of_the_mean_size": 5.2, "mean_absolute_difference_in_changes_between_members_as_percent_of_their_mean_size": 7.2}, "CCSD(T) against ωB97M-V": {"on_each_member's_sign": {"agree": 5, "disagree": 0}, "on_each_pair's_order": {"agree": 9, "disagree": 0, "too_close_to_tell": 1}, "mean_difference": 0.114, "mean_absolute_difference_as_percent_of_the_mean_size": 3.5, "mean_absolute_difference_in_changes_between_members_as_percent_of_their_mean_size": 3.5}}}]}